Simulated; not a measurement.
{"series": "Crystals in Fm-3m with 1 Li, 1 Rh and 2 X in the primitive cell (further candidates)", "what_changes": "the element X, and at times its site or the structure's type", "about": "These values are gathered from the members' own records, and the series may have further members that aren't given here. A pair of members is compared in the methods that have both. The methods disagree on it if two put it in opposite orders, each by more than any stated margin, and it's otherwise too close to tell if one is within that margin. Signs are counted likewise. A percentage is null where the mean size is within the margin. Agreement between methods doesn't show that they're right.", "quantities": [{"quantity": "the mean ρλ at 295 K, in 1e-16 Ω m²", "methods_and_checks": ["Plane-wave PAW DFT in our DFT code, on perfect crystals, each at its functional's own 0 K lattice."], "members": [{"member": "LiRhAl2 (space group Fm-3m)", "note": "In HSE06 the program warned of a possible lower state, with a gap or unpaired spins, though true metals can get that warning too. A search of the primitive cell found none.", "r²SCAN": 8.37, "PBEsol": 8.32, "RPBE": 8.57, "r²SCAN with spin–orbit coupling": 8.43, "LAK": 8.37, "TASK": 8.38, "HSE06": 8.34}, {"member": "LiRhGa2 (space group Fm-3m)", "note": "In HSE06 the program warned of a possible lower state, with a gap or unpaired spins, though true metals can get that warning too. A search of the primitive cell found none.", "r²SCAN": 8.2, "PBEsol": 7.98, "RPBE": 8.11, "r²SCAN with spin–orbit coupling": 8.27, "LAK": 8.26, "TASK": 8.23, "HSE06": 8.21, "r²SCAN in VASP": 8.22}, {"member": "LiRhIn2 (space group Fm-3m)", "note": "In HSE06 the program warned of a possible lower state, with a gap or unpaired spins, though true metals can get that warning too. A search of the primitive cell found none.", "r²SCAN": 9.47, "PBEsol": 9.36, "RPBE": 9.78, "r²SCAN with spin–orbit coupling": 9.59, "LAK": 9.5, "TASK": 9.46, "HSE06": 9.44}], "agreement": {"margin": 0.05, "all methods": {"on_each_member's_sign": {"agree": 3, "disagree": 0}, "on_each_pair's_order": {"agree": 3, "disagree": 0}}, "PBEsol against r²SCAN": {"on_each_member's_sign": {"agree": 3, "disagree": 0}, "on_each_pair's_order": {"agree": 3, "disagree": 0}, "mean_difference": -0.127, "mean_absolute_difference_as_percent_of_the_mean_size": 1.5, "mean_absolute_difference_in_changes_between_members_as_percent_of_their_mean_size": 13.4}, "RPBE against r²SCAN": {"on_each_member's_sign": {"agree": 3, "disagree": 0}, "on_each_pair's_order": {"agree": 3, "disagree": 0}, "mean_difference": 0.14, "mean_absolute_difference_as_percent_of_the_mean_size": 2.3, "mean_absolute_difference_in_changes_between_members_as_percent_of_their_mean_size": 31.5}, "r²SCAN with spin–orbit coupling against r²SCAN": {"on_each_member's_sign": {"agree": 3, "disagree": 0}, "on_each_pair's_order": {"agree": 3, "disagree": 0}, "mean_difference": 0.0833, "mean_absolute_difference_as_percent_of_the_mean_size": 1.0, "mean_absolute_difference_in_changes_between_members_as_percent_of_their_mean_size": 4.7}, "LAK against r²SCAN": {"on_each_member's_sign": {"agree": 3, "disagree": 0}, "on_each_pair's_order": {"agree": 3, "disagree": 0}, "mean_difference": 0.03, "mean_absolute_difference_as_percent_of_the_mean_size": 0.3, "mean_absolute_difference_in_changes_between_members_as_percent_of_their_mean_size": 4.7}, "TASK against r²SCAN": {"on_each_member's_sign": {"agree": 3, "disagree": 0}, "on_each_pair's_order": {"agree": 3, "disagree": 0}, "mean_difference": 0.01, "mean_absolute_difference_as_percent_of_the_mean_size": 0.2, "mean_absolute_difference_in_changes_between_members_as_percent_of_their_mean_size": 3.1}, "HSE06 against r²SCAN": {"on_each_member's_sign": {"agree": 3, "disagree": 0}, "on_each_pair's_order": {"agree": 3, "disagree": 0}, "mean_difference": -0.0167, "mean_absolute_difference_as_percent_of_the_mean_size": 0.3, "mean_absolute_difference_in_changes_between_members_as_percent_of_their_mean_size": 3.1}}}, {"quantity": "the bulk's mean phonon-limited resistivity at 295 K, in µΩ cm", "methods_and_checks": ["Plane-wave PAW DFT in our DFT code, on perfect crystals, each at its functional's own 0 K lattice. The linearised Boltzmann equation was solved with harmonic phonons and their couplings from density-functional perturbation theory. It leaves out thermal expansion, anharmonicity, defects, and scattering by other electrons or by spins. A mean resistivity is that of the mean conductivity. A mean free path is the Fermi surface's ρλ over the resistivity, unless it's weighted by the current. This method missed its lab check. At room temperature the main method differed from the measured phonon-limited resistivities of 10 compounds by a factor of 1.6 on average (7 too low). Studies of one compound can differ by 70%. It differed from 16 less certain values, most of which include defects' resistance, by a factor of 1.9 on average (15 too low)."], "members": [{"member": "LiRhAl2 (space group Fm-3m)", "r²SCAN": 8.56, "PBEsol": 8.3, "RPBE": 9.25, "r²SCAN with spin–orbit coupling": 8.7}, {"member": "LiRhGa2 (space group Fm-3m)", "r²SCAN": 16.5, "PBEsol": 16.1, "RPBE": 21.4, "r²SCAN with spin–orbit coupling": 16.9}, {"member": "LiRhIn2 (space group Fm-3m)", "r²SCAN": 8.57, "PBEsol": 8.28, "RPBE": 10.5, "r²SCAN with spin–orbit coupling": 8.95}], "agreement": {"margin": 0.05, "all methods": {"on_each_member's_sign": {"agree": 3, "disagree": 0}, "on_each_pair's_order": {"agree": 2, "disagree": 0, "too_close_to_tell": 1}}, "PBEsol against r²SCAN": {"on_each_member's_sign": {"agree": 3, "disagree": 0}, "on_each_pair's_order": {"agree": 2, "disagree": 0, "too_close_to_tell": 1}, "mean_difference": -0.317, "mean_absolute_difference_as_percent_of_the_mean_size": 2.8, "mean_absolute_difference_in_changes_between_members_as_percent_of_their_mean_size": 1.8}, "RPBE against r²SCAN": {"on_each_member's_sign": {"agree": 3, "disagree": 0}, "on_each_pair's_order": {"agree": 2, "disagree": 0, "too_close_to_tell": 1}, "mean_difference": 2.51, "mean_absolute_difference_as_percent_of_the_mean_size": 22.4, "mean_absolute_difference_in_changes_between_members_as_percent_of_their_mean_size": 53.0}, "r²SCAN with spin–orbit coupling against r²SCAN": {"on_each_member's_sign": {"agree": 3, "disagree": 0}, "on_each_pair's_order": {"agree": 2, "disagree": 0, "too_close_to_tell": 1}, "mean_difference": 0.307, "mean_absolute_difference_as_percent_of_the_mean_size": 2.7, "mean_absolute_difference_in_changes_between_members_as_percent_of_their_mean_size": 3.3}}}, {"quantity": "the mean resistivity of a 10 nm square line with diffuse walls at 295 K, in µΩ cm", "methods_and_checks": ["Plane-wave PAW DFT in our DFT code, on perfect crystals, each at its functional's own 0 K lattice. Each film or square line is a flawless single crystal at 295 K, with the bulk's bands, and with walls that are assumed to scatter every electron diffusely. Grain boundaries, liners, surface states and confinement are left out, so the narrowest widths only show that model's limit. It's solved in the relaxation-time approximation, in which each state takes the transport time of the nearest patch of the Fermi surface in the bulk's full Boltzmann solution for scattering by phonons. A mean is over 192 evenly spread orientations, as for long grains in series. This model passed its lab check on elemental metals' films. With diffuse faces the main method differed from 16 measured rises in resistivity of thin single-crystal films, of 6 elemental metals and nearly all from one laboratory, by 39% on average (12 too low), where our limit for passing is 50%, and gave about half of the one magnet's. It differed from 12 less certain values by a factor of 1.5 on average. An earlier study of this model missed a stricter limit on more films. Lines are unchecked. No compound has a firm check."], "members": [{"member": "LiRhAl2 (space group Fm-3m)", "r²SCAN": 16.6, "PBEsol": 16.3, "RPBE": 17.5, "r²SCAN with spin–orbit coupling": 16.8}, {"member": "LiRhGa2 (space group Fm-3m)", "r²SCAN": 24.0, "PBEsol": 23.3, "RPBE": 28.7, "r²SCAN with spin–orbit coupling": 24.5}, {"member": "LiRhIn2 (space group Fm-3m)", "r²SCAN": 17.6, "PBEsol": 17.2, "RPBE": 19.6, "r²SCAN with spin–orbit coupling": 18.1}], "agreement": {"margin": 0.2, "all methods": {"on_each_member's_sign": {"agree": 3, "disagree": 0}, "on_each_pair's_order": {"agree": 3, "disagree": 0}}, "PBEsol against r²SCAN": {"on_each_member's_sign": {"agree": 3, "disagree": 0}, "on_each_pair's_order": {"agree": 3, "disagree": 0}, "mean_difference": -0.467, "mean_absolute_difference_as_percent_of_the_mean_size": 2.4, "mean_absolute_difference_in_changes_between_members_as_percent_of_their_mean_size": 5.4}, "RPBE against r²SCAN": {"on_each_member's_sign": {"agree": 3, "disagree": 0}, "on_each_pair's_order": {"agree": 3, "disagree": 0}, "mean_difference": 2.53, "mean_absolute_difference_as_percent_of_the_mean_size": 13.1, "mean_absolute_difference_in_changes_between_members_as_percent_of_their_mean_size": 51.4}, "r²SCAN with spin–orbit coupling against r²SCAN": {"on_each_member's_sign": {"agree": 3, "disagree": 0}, "on_each_pair's_order": {"agree": 3, "disagree": 0}, "mean_difference": 0.4, "mean_absolute_difference_as_percent_of_the_mean_size": 2.1, "mean_absolute_difference_in_changes_between_members_as_percent_of_their_mean_size": 4.1}}}]}